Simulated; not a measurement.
{"subject": "Diffusion of one Pb adatom on monolayer MoSe₂", "series": ["Adatoms on monolayer MoSe₂, in which the adatom changes", "Pb adatoms on free-standing monolayers, in which the monolayer changes"], "substrate": "The cell has Mo₁₆Se₃₂ and one adatom, in 13.22 × 13.22 Å at 60°, and is 18.8 Å high. The sheet is free-standing, with no atom held, and its unstrained r²SCAN+rVV10 lattice constant is 3.304 Å. The clean slab was relaxed in each semilocal method, also from one random shake, which found nothing lower by over 0.02 eV.", "method": {"r²SCAN+rVV10": "Plane-wave PAW in the DFT code, with a cutoff of 450 eV (the middle of a smooth one), 2 × 2 k-points centred on Γ, Gaussian smearing of 0.01 eV extrapolated to zero, and a dipole correction. Spin is collinear, with a free moment. Each site and saddle is converged to 0.03 eV/Å on DFT's own forces, and each saddle's DFT curvature along its path is negative or nearly zero, unless a doubt says otherwise. Forces had an SCF tolerance of 1e-6 eV an atom, which is looser than the default. Each energy had the default, and the program's search for lower electronic states.", "rev-vdW-DF2": "Converged in the same way at its own lattice constant (-0.0%), with a cutoff of 420 eV. Its points began at r²SCAN+rVV10's, and it had no search of its own for other sites or paths.", "PBEsol": "Converged in the same way at its own lattice constant (-1.1%), with a cutoff of 420 eV. r²SCAN+rVV10's points didn't give its barriers, so it had a search of its own, from those paths.", "HSE06+D3(BJ)": "Single points on r²SCAN+rVV10's structures, at 420 eV, with the search for lower electronic states. D3 has its published weights, under which its coefficients can jump along a path, so the barriers are HSE06's without it. Only each route's highest saddle was repeated.", "search": "The learned potential PET-MAD-S v1.6.0, corrected to this case's 26 r²SCAN+rVV10 points, proposed the structures. From 7 unlike places it found 1 site and traced 1 path between sites. Exchange with the surface's atoms isn't covered. Every energy here is DFT's, but which sites a saddle joins, and the stability of each point in other directions, rest on that corrected potential.", "left_out": "The energies have no zero-point or thermal part, and no spin–orbit coupling. The cell is neutral, and the surface has no defects but those named."}, "known_errors": ["Against 87 measured barriers on flat faces, mostly of metals, r²SCAN+rVV10's median error is 26% (0.08 eV), more often too high than too low, which misses our mark of 20%. Between cases that share an adatom or a substrate and differ by over 0.1 eV, it has the right order in 169 of 186 pairs, with a mean error of 47% of the mean difference. The measurements have errors too, and those of different laboratories sometimes differ severalfold. Only 9 of them aren't on metals (Ge(001), Si(001), TiO2(110), graphene), and there the median error is 31% (0.09 eV), or 26% in PBEsol.", "Against 26 measured adsorption energies of metal atoms, nearly all on metals, r²SCAN+rVV10's median error is 26% (0.53 eV; always guessing the measured median gives 15%), and it binds too strongly in 21. That misses our mark of 10%.", "A harder search from other starts, begun on another potential, was made for 10 random cases of this sort. It changed 1 of 8 barriers by over 0.03 eV (+0.03 eV), and 1 more had a value in only one of the searches. Rearranged structures are only met by chance, and it met one over 0.1 eV below the usual search's lowest in none of those cases. In one its lowest site was 0.4 eV (15%) higher.", "In 5 random cases on sheets, a wider cell changed barriers by a mean of 0.01 eV (2% of their mean size) and at most 0.02 eV, and adsorption energies by a mean of 0.03 eV (1% of their mean size) and at most 0.08 eV. In 1 case the larger cell gave no barrier."], "meanings": "An adsorption energy is from the clean slab and the free atom, and is negative where the atom binds. A barrier for hopping is the highest saddle on the lowest route that was found from the adatom's lowest site to a copy of it, less that site's energy. A structure counts as rearranged, and not as a site, if an atom of the slab has left its place, or if the adatom lies over 2 Å below where it would touch the slab from above (by covalent radii).", "energies_eV": {"barrier for hopping, in the easiest direction": {"r²SCAN+rVV10": 0.164, "rev-vdW-DF2": 0.126, "PBEsol": 0.099, "HSE06": 0.149}, "adsorption energy": {"r²SCAN+rVV10": -1.051, "rev-vdW-DF2": -1.08, "PBEsol": -1.082, "HSE06+D3(BJ)": -1.285}}, "agreement_between_methods": ["The barrier for hopping spans 0.065 eV among these 4 methods, or 48% of their mean size.", "The adsorption energy spans 0.234 eV among these 4 methods, or 21% of their mean size.", "They agree on the sign of each energy that more than one of them gives."], "rates_per_second": {"about": "At 25, 100, 250 and 400 °C, for crossing one copy of that saddle from the site that its barrier counts from, by transition-state theory with no tunnelling or recrossing. The prefactors haven't been checked against measurements, and an error of 0.1 eV in a barrier changes a rate 49-fold at 25 °C and 5.6-fold at 400 °C.", "hopping, in the easiest direction": {"prefactor": "6.2e12, 7.8e12, 1.1e13, 1.4e13 (assumed to be kT/h, so these rates may be tenfold off or more)", "note": "The barrier is under 3 kT from 250 °C in rev-vdW-DF2 and PBEsol, and from 400 °C in r²SCAN+rVV10 and HSE06. The motion is then no longer by separate hops, and the rate is only a scale.", "r²SCAN+rVV10": "1.0e10, 4.7e10, 2.9e11, 8.3e11", "rev-vdW-DF2": "4.6e10, 1.5e11, 6.7e11, 1.6e12", "PBEsol": "1.3e11, 3.6e11, 1.2e12, 2.5e12", "HSE06": "1.9e10, 7.6e10, 4.0e11, 1.1e12", "fastest_over_slowest": "13, 7.5, 4.2, 3.1"}}, "routes_in_r²SCAN+rVV10": {"barrier for hopping, in the easiest direction": "Routes of this height span the whole plane. On the corrected potential one of them has 1 move, of 3.3 Å, and advances by (3.3, 0.0) Å."}, "sites_and_saddles_in_r²SCAN+rVV10": {"lowest site": {"place": "the site above Se", "nearest_neighbours_A": "1 Se at 2.75", "height_over_the_clean_slab's_outermost_atom_A": 2.71, "most_displaced_atom_of_the_slab": "Se, by 0.04 Å", "adatom's_Bader_charge_e": 0.25, "adatom's_Hirshfeld_moment_muB": 1.39, "cell's_moment_muB": 2.0, "highest_filled_and_lowest_empty_level_at_the_sampled_k_points_from_the_vacuum_eV": {"r²SCAN+rVV10": [-4.38, -3.64], "HSE06+D3(BJ)": [-4.43, -3.44]}, "atoms_around_the_adatom_A": "Pb 0.00 0.00 0.00; Se 0.01 0.04 -2.75; Se -1.64 -2.82 -2.71; Se 1.67 -2.82 -2.71; Se -3.29 0.03 -2.71; Se 3.31 0.03 -2.71; Se -1.64 2.90 -2.71; Se 1.66 2.90 -2.71"}, "saddle of the hop": {"energy_over_the_lowest_site_eV": 0.164, "place": "0.9 Å from a hexagon's centre", "nearest_neighbours_A": "2 Se at 2.92", "height_over_the_clean_slab's_outermost_atom_A": 2.43, "most_displaced_atom_of_the_slab": "Mo, by 0.02 Å", "adatom's_Bader_charge_e": 0.45, "adatom's_Hirshfeld_moment_muB": 1.04, "cell's_moment_muB": 2.0, "highest_filled_and_lowest_empty_level_at_the_sampled_k_points_from_the_vacuum_eV": {"r²SCAN+rVV10": [-3.95, -3.64], "HSE06+D3(BJ)": [-4.01, -3.4]}, "adatom's_rough_share_of_the_motion_along_the_path": 0.8, "atoms_around_the_adatom_A": "Pb 0.00 0.00 0.00; Se -1.65 -0.04 -2.41; Se 1.65 -0.04 -2.41; Se 0.00 2.82 -2.41; Se 0.00 -2.91 -2.42; Mo 0.00 -1.01 -4.08"}}, "in_the_other_searches": {"PBEsol": {"lowest site": {"place": "0.9 Å from a hexagon's centre", "nearest_neighbours_A": "1 Se at 2.75", "size_of_the_adatom's_moment_muB": 1.2}, "saddle of the easiest hop": {"place": "0.9 Å from a hexagon's centre", "nearest_neighbours_A": "2 Se at 2.88", "size_of_the_adatom's_moment_muB": 0.97}}}, "clean_surface": {"band_edges_on_a_Γ_centred_3x3_mesh_from_the_vacuum_eV": {"r²SCAN+rVV10": [-5.58, -4.01], "HSE06+D3(BJ)": [-5.72, -3.81]}, "the_same_at_the_k_points_of_the_adatom's_runs,_which_can_miss_the_edges": {"r²SCAN+rVV10": [-5.69, -3.86], "HSE06+D3(BJ)": [-5.86, -3.64]}}, "free_atom": {"moment_muB": {"r²SCAN+rVV10": 2.0, "rev-vdW-DF2": 2.0, "PBEsol": 2.0, "HSE06+D3(BJ)": 2.0}, "has_fractional_occupations_in": ["rev-vdW-DF2", "PBEsol"]}, "run_times": ["r²SCAN+rVV10 scan of a sheet's lattice constant in the DFT code (3 atoms): 17 s on 8 vCPUs (AMD EPYC).", "r²SCAN+rVV10 relaxation of a clean slab (48 atoms): 177 s on 16 vCPUs (AMD EPYC).", "search for sites and paths on the learned potential PET-MAD-S v1.6.0 (49 atoms): 50 s on 8 vCPUs (AMD EPYC).", "r²SCAN+rVV10 single points that steer the search in the DFT code, 6 runs (49 atoms): 12 to 24 s each on one H100.", "search for sites and paths on the learned potential PET-MAD-S v1.6.0, corrected to the DFT points so far, 8 runs (49 atoms): 59 to 140 s each on 8 vCPUs (AMD EPYC, Intel Xeon).", "r²SCAN+rVV10 points that settle a minimum, and its search for lower states, in the DFT code, 2 runs (49 atoms): 37 to 41 s each on one H100.", "r²SCAN+rVV10 points that settle a saddle, and its search for lower states, in the DFT code (49 atoms): 119 s on one H100.", "r²SCAN+rVV10 single point of a clean slab, with the search for lower states, in the DFT code (48 atoms): 176 s on 16 vCPUs (AMD EPYC).", "r²SCAN+rVV10 states of a free atom in the DFT code (1 atoms): 122 s on 8 vCPUs (AMD EPYC).", "r²SCAN+rVV10 single point of a clean slab, for its band edges, in the DFT code (48 atoms): 9 s on one H200.", "r²SCAN+rVV10 single points for the adatom's vibrations in the DFT code, 2 runs (49 atoms): 23 to 25 s each on one H100.", "rev-vdW-DF2 scan of a sheet's lattice constant in the DFT code (3 atoms): 22 s on 8 vCPUs (AMD EPYC).", "rev-vdW-DF2 relaxation of a clean slab, 2 runs (48 atoms): 13 to 74 s each on 16 vCPUs (AMD EPYC).", "rev-vdW-DF2 single point of a clean slab, with the search for lower states, in the DFT code (48 atoms): 49 s on 16 vCPUs (AMD EPYC).", "rev-vdW-DF2 states of a free atom in the DFT code (1 atoms): 44 s on 8 vCPUs (AMD EPYC).", "rev-vdW-DF2 points that settle a minimum, and its search for lower states, in the DFT code, 2 runs (49 atoms): 39 to 45 s each on one H100.", "rev-vdW-DF2 points that settle a saddle, and its search for lower states, in the DFT code (49 atoms): 116 s on one H100.", "PBEsol scan of a sheet's lattice constant in the DFT code (3 atoms): 14 s on 8 vCPUs (AMD EPYC).", "PBEsol relaxation of a clean slab, 2 runs (48 atoms): 9 to 67 s each on 16 vCPUs (AMD EPYC).", "PBEsol single point of a clean slab, with the search for lower states, in the DFT code (48 atoms): 39 s on 16 vCPUs (AMD EPYC).", "PBEsol states of a free atom in the DFT code (1 atoms): 67 s on 8 vCPUs (AMD EPYC).", "PBEsol points that settle a minimum, and its search for lower states, in the DFT code, 2 runs (49 atoms): 42 to 53 s each on one H100.", "PBEsol points that settle a saddle, and its search for lower states, in the DFT code, 4 runs (49 atoms): 48 to 107 s each on one H100.", "PBEsol single points that steer the search in the DFT code, 2 runs (49 atoms): 13 to 15 s each on one H100.", "HSE06+D3(BJ) single point of a clean slab, with the search for lower states, in the DFT code (48 atoms): 41 s on one H200.", "HSE06+D3(BJ) states of a free atom in the DFT code (1 atoms): 391 s on 8 vCPUs (Intel Xeon).", "HSE06+D3(BJ) single point of a clean slab, for its band edges, in the DFT code (48 atoms): 15 s on one H200.", "HSE06+D3(BJ) single points, with the search for lower states, in the DFT code (49 atoms): 107 s on one H100."]}